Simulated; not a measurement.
{"formula": "TaCo2Ru", "space_group": "P4/mmm", "property": "magnetic ordering temperature, exchange couplings and magnons", "method": {"name": "r²SCAN linear response, with a classical Monte Carlo", "program": "The DFT code and UppASD 6.0.2"}, "notes": ["The spins are turned slightly, with all the electrons free to relax, and the energy is mapped on E = −Σ J e·e over pairs of unit vectors, so a positive J favours parallel spins.", "The Curie–Weiss temperature is much rougher than an ordering temperature, and can have the wrong sign where couplings compete.", "A coupling's neighbours are the number of such pairs that an atom of its first site has, on average.", "The values leave out spin–orbit coupling.", "The remaining notes are on the crystal's structure and ground state.", "r²SCAN puts the magnetic metals Cr, Fe and Co too low in energy beside many of their compounds, so one that has been made can seem unstable, most of all where that element is among its competing phases.", "r²SCAN can give a metal moments that are too large, or that the real one lacks, and can choose the wrong order."], "caution": "Some of these results are doubtful; see the notes after them.", "structure": {"cell": {"a": 3.773, "c": 3.68}, "sites": [["Ta", "1a", 0, 0, 0], ["Co", "2e", 0, 0.5, 0.5], ["Ru", "1c", 0.5, 0.5, 0]], "relaxed_in": "r²SCAN", "starting_structure": "a calculated one from the Alexandria database"}, "values": {"neel_temperature_K": 443, "mean_field_temperature_K": 658, "curie_weiss_temperature_K": -640, "model_keeps_the_order": true, "magnon_bandwidth_meV": 313, "fastest_magnon_speed_km_per_s": 73, "mean_spins_with_what_they_induce_μB": {"Co": 1.31}, "chief_couplings": [{"pair": "Co–Co", "distance_Å": 2.67, "neighbours": 4, "spins": "opposed", "J_meV": -35.6}, {"pair": "Co–Co", "distance_Å": 3.68, "neighbours": 2, "spins": "opposed", "J_meV": -8.4}, {"pair": "Co–Co", "distance_Å": 3.77, "neighbours": 2, "spins": "parallel", "J_meV": 8.8}, {"pair": "Co–Co", "distance_Å": 3.77, "neighbours": 2, "spins": "parallel", "J_meV": -2.4}, {"pair": "Co–Co", "distance_Å": 4.55, "neighbours": 8, "spins": "parallel", "J_meV": 1.7}, {"pair": "Co–Co", "distance_Å": 5.27, "neighbours": 4, "spins": "opposed", "J_meV": 2.2}, {"pair": "Co–Co", "distance_Å": 5.27, "neighbours": 4, "spins": "opposed", "J_meV": -1.0}, {"pair": "Co–Co", "distance_Å": 5.34, "neighbours": 4, "spins": "parallel", "J_meV": -4.4}]}, "ground_state": {"method": "r²SCAN", "program": "dft", "energy_above_hull_meV_per_atom": 61, "magnetic_order": "antiferromagnetic"}, "notes_on_the_results": {"notes": ["With all its spins parallel, the crystal lies 63 meV per spin above this order in r²SCAN, which is far less than in the model. So its spins don't follow the model, and none of these values can be relied on.", "In this calculation it is a metal.", "All of one atom's couplings add up to: Co +170 meV. In such a sum each counts as positive where it favours this order. The model fades them out between 12 and 24 Å, and each sum is of the faded ones, though the chief couplings are given whole. In the model, parallel spins lie 168 meV per spin above this order, with the structure held.", "In the model this order is stable against every small turn, so no spiral, canting or other order lies lower.", "The magnons are from linear spin-wave theory without anisotropy. The long waves' speed in the slowest direction couldn't be settled. The higher magnons would be broadened by the electrons' spin flips.", "The response is on a k-mesh of 1,183 points, with a smearing of 0.1 eV.", "A metal's distant couplings converge slowly. In our test on 142 metals of up to 16 atoms, by the force theorem, a k-mesh 1.5 times as fine, with the couplings faded out by 36 Å, changed the mean-field temperature by a median 1%. It changed those stiffnesses and magnon speeds that we would give as values by a median 3%, and one in ten by over 14%, and it reversed the order's stability against small turns in 9 of the metals."]}, "run_times": {"this_property": ["r²SCAN single point (8 atoms, 150 k-points, spin-polarised, light settings): 9 s on 4 vCPUs (AMD EPYC).", "r²SCAN single point with exchange couplings (8 atoms, 1,183 k-points, spin-polarised): 14 min on 8 vCPUs (Intel Xeon).", "UppASD, classical Heisenberg Monte Carlo temperature scan with the model's ground state and spin waves (4 spins and 4,360 couplings per cell, supercells of some thousands of spins): 9.4 min on 4 vCPUs (AMD EPYC).", "Together these used 2.5 vCPU-hours."]}}